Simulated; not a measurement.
{"material": "amorphous Ta₃₃Nb₃₀Ti₂₅Ga₁₂ oxide", "nominal_atomic_percent": {"Ga": 3.69, "Nb": 9.22, "O": 69.28, "Ta": 10.14, "Ti": 7.68}, "how_its_cells_were_made": "The learned potential PET-MAD-S 1.6 cooled 6 melts of about 100 atoms (starting temperature 4000 to 4400 K) at 88 to 96 K/ps, with its pressure corrected to DFT's, to 45% of their starting temperature, and then to 300 K in a few ps. VASP, in r²SCAN+rVV10 without spin, then relaxed each glass's atoms and volume at 0 K. Springs kept the hot anions from pairing. So fast a quench leaves more disorder than a real glass has, and the composition may really crystallise or unmix.", "cell": "Number 3 of 6. One cell's values scatter about the glass's.", "atoms_in_the_cell": {"Ga": 4, "Nb": 9, "O": 72, "Ta": 11, "Ti": 8}, "structure": {"method": "A learned potential's quench, last relaxed in r²SCAN+rVV10 by our DFT code.", "cubic_cell_side_angstrom": 11.313, "positions_angstrom": {"Ga": [[4.68, 2.14, 9.86], [0.58, 1.6, 7.07], [8.75, 10.6, 3.22], [2.22, 6.21, 5.15]], "Nb": [[4.65, 7.32, 1.79], [2.02, 9.21, 4.17], [0.66, 0.17, 2.37], [1.22, 3.81, 3.16], [0.94, 7.39, 1.82], [5.07, 8.11, 4.96], [6.45, 4.05, 6.16], [3.79, 10.34, 11.13], [5.01, 10.58, 2.98]], "O": [[10.54, 5.28, 6.53], [0.93, 2.23, 8.7], [0.84, 9.23, 2.29], [4.0, 6.57, 5.04], [8.52, 10.69, 5.12], [7.5, 3.39, 10.33], [11.23, 2.56, 5.67], [0.5, 9.52, 5.16], [1.69, 7.27, 3.67], [8.7, 3.05, 1.66], [6.07, 7.49, 3.31], [7.77, 8.46, 0.39], [7.06, 7.92, 5.49], [6.6, 6.93, 9.24], [6.36, 5.8, 6.69], [10.63, 6.64, 2.14], [4.93, 10.79, 7.83], [3.92, 8.84, 9.47], [4.87, 1.04, 3.55], [1.15, 7.02, 6.35], [0.1, 0.31, 0.62], [8.38, 5.74, 3.27], [3.57, 3.16, 8.83], [3.19, 3.18, 2.61], [7.96, 0.6, 7.79], [7.75, 5.33, 0.82], [3.15, 9.03, 5.74], [5.39, 10.03, 4.75], [8.78, 6.9, 7.53], [1.7, 9.4, 8.13], [6.26, 1.38, 9.33], [0.56, 7.41, 11.16], [5.33, 9.4, 1.23], [5.08, 8.14, 7.04], [2.92, 7.57, 1.21], [10.54, 0.25, 7.13], [8.91, 10.89, 1.15], [10.5, 4.87, 0.33], [6.68, 3.16, 7.66], [6.73, 1.1, 0.68], [1.76, 0.29, 6.58], [7.46, 9.42, 7.73], [10.2, 9.14, 7.08], [9.33, 3.11, 7.8], [4.94, 3.48, 5.19], [4.35, 5.48, 2.06], [8.81, 8.78, 2.93], [8.11, 3.72, 5.27], [5.59, 6.93, 0.27], [5.74, 10.34, 10.39], [2.01, 9.72, 10.89], [4.95, 3.25, 0.11], [1.65, 5.11, 1.84], [3.66, 0.63, 10.28], [3.92, 8.78, 3.28], [10.76, 9.98, 9.89], [9.4, 1.52, 10.04], [6.91, 10.68, 2.59], [9.13, 6.48, 10.12], [10.45, 0.02, 3.31], [6.12, 3.35, 2.5], [2.97, 5.15, 10.59], [1.84, 4.47, 4.77], [11.25, 7.38, 8.75], [0.97, 1.96, 2.78], [0.59, 4.86, 9.26], [2.21, 10.95, 3.6], [2.09, 2.93, 0.09], [8.08, 10.63, 10.16], [10.67, 4.16, 3.26], [3.62, 11.06, 1.54], [9.74, 7.39, 5.11]], "Ta": [[7.45, 6.79, 10.95], [3.4, 4.3, 0.82], [7.11, 10.29, 0.52], [9.82, 3.67, 6.14], [3.77, 9.37, 7.75], [6.99, 2.89, 0.81], [1.9, 3.52, 9.64], [7.06, 7.49, 7.53], [10.66, 7.23, 6.87], [8.25, 7.44, 4.0], [9.44, 4.82, 1.87]], "Ti": [[0.79, 8.87, 9.8], [8.04, 2.27, 8.98], [6.62, 10.93, 8.77], [10.9, 6.05, 10.21], [4.75, 2.83, 3.49], [8.9, 10.57, 6.82], [9.84, 11.31, 10.87], [0.59, 10.26, 6.83]]}}, "density": {"method": "The volume that VASP's r²SCAN+rVV10 gave after the learned potential's quench.", "known_error": "It was 4% from the measured density (root mean square) in 45 oxide glasses and dense films.", "g_per_cm3": 5.32}, "thermal_conductivity": {"method": "Calculated by the harmonic theory of Allen and Feldman, in r²SCAN+rVV10 without spin, by our plane-wave PAW DFT code. That relaxed the cell's atoms again at its volume, to 0.003 eV/Å, and found its force constants by perturbation theory, at 500 eV and Γ. They were interpolated to 4×4×4 wavevectors, with the long-ranged forces of the Born charges. A mode's diffusivity sums its couplings to the others by the heat flux, and we gave that sum's delta function a Gaussian's standard deviation of 1.1 meV, which is four spacings of the lower half of the modes. The modes have Bose–Einstein statistics, and the structure is frozen at every temperature. Anharmonicity, the long free paths of sound waves, any electrons' heat and a film's interfaces are left out.", "known_error": "It usually reads low, and it failed its check on films. For about 55 bulk oxide glasses at room temperature, it gave a median 0.8 of the measured value, and 0.65 to 1.1 for eight in ten. About a quarter of those were measured as diffusivities, which we multiplied by our own heat capacities. For 19 oxide and nitride films the median was 0.8 too, but that range was 0.5 to 1.6, and it predicted the changes between one laboratory's films no better than assuming none. In–Zn and In–Ga–Zn oxides read 0.45 to 0.75, and no oxide of Hf or Zr could be checked. Other temperatures are nearly unchecked, and the cold values can be much lower still, as Si₃N₄'s was at 100 K.", "at_300_k_w_per_m_k": 0.695, "along_x_y_and_z_at_300_k_w_per_m_k": [0.74, 0.662, 0.684], "by_temperature_w_per_m_k": {"100 K": 0.35, "150 K": 0.48, "200 K": 0.574, "250 K": 0.643, "300 K": 0.695, "400 K": 0.764, "500 K": 0.804, "600 K": 0.829}}, "dielectric_response": {"method": "Perturbation theory in r²SCAN+rVV10 by our DFT code, on a shifted 2×2×2 mesh, with the ions' part from the harmonic modes at Γ. One soft mode can dominate that part in a cell.", "known_error": "These weren't themselves checked against measurements. In 356 oxide cells both constants were a median 2% above those of a method in VASP, whose static constant erred by about 25% against measured oxides. That one was 1.6 to 1.8 times too high for five of nine films with much La or Zr, and only 0.4 to 0.6 of the four highest measured constants, those of Nb₂O₅, SrTa₂O₆, LaLuO₃ and a bismuth borate.", "electronic_dielectric_constant": 4.27, "static_dielectric_constant": 16.8, "mean_born_charges_e": {"Ga": 3.4, "Nb": 5.8, "O": -2.4, "Ta": 6.02, "Ti": 5.06}}, "run_times": ["r²SCAN+rVV10 relaxation, perturbation theory with a field and Allen–Feldman sums in our DFT code (104 atoms): 716 s on 16 vCPUs (AMD EPYC)."]}